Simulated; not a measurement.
{"formula": "LaIrInGa4", "space_group": "P4/mmm", "property": "electric field gradients and quadrupole couplings", "method": {"name": "r²SCAN", "program": "dft", "known_error": "These runs use's own PAW data, which differ from the ground state's."}, "notes": ["The gradients are for atoms at rest. Vzz is the tensor's principal value of largest size. A coupling is the size of eQVzz/h, for the isotope's tabulated quadrupole moment Q (Stone, IAEA, INDC(NDS)-0833, 2021).", "Spin–orbit coupling is left out, which can move the gradients at and beside Ir and In. In our tests it moved some heavy elements' by next to nothing, and Bi's in Bi₂Se₃ by over half."], "caution": "Some of these results are doubtful; see the notes after them.", "values": {"sites": {"La": {"Vzz_1e21_V_per_m2": -3.32, "asymmetry": 0.0, "isotope": "139La", "quadrupole_coupling_size_MHz": 16.5, "highest_NQR_line_MHz": 3.54}, "Ir": {"Vzz_1e21_V_per_m2": 1.67, "asymmetry": 0.0, "Vzz_axis": "along c", "isotope": "191Ir", "quadrupole_coupling_size_MHz": 33.0, "highest_NQR_line_MHz": 16.5}, "In": {"Vzz_1e21_V_per_m2": 5.84, "asymmetry": 0.0, "isotope": "115In", "quadrupole_coupling_size_MHz": 109, "highest_NQR_line_MHz": 18.2}, "Ga": {"Vzz_1e21_V_per_m2": 15.5, "asymmetry": 0.31, "isotope": "69Ga", "quadrupole_coupling_size_MHz": 64.0, "highest_NQR_line_MHz": 32.5}}}, "structure": {"cell": {"a": 4.5, "c": 7.024}, "sites": [["La", "1a", 0, 0, 0], ["Ir", "1b", 0, 0, 0.5], ["In", "1c", 0.5, 0.5, 0], ["Ga", "4i", 0, 0.5, 0.3156]], "relaxed_in": "r²SCAN", "starting_structure": "a calculated one from the Open Quantum Materials Database"}, "ground_state": {"method": "r²SCAN", "program": "dft", "energy_above_hull_meV_per_atom": 46, "magnetic_order": "none"}, "notes_on_the_results": {"notes": ["By Löwdin's projections in the DFT code, Ir's d orbitals hold 8.07 electrons, and dxy + dx²−y² − (dxz + dyz)/2 − dz² is −0.09, with z along the axis of Vzz. These counts move charge from anions to cations, so they compare only between sites with like neighbours, and to about 0.03 electron. A positive imbalance makes Vzz more positive, but uneven p orbitals, which aren't counted, often outweigh it.", "The gradient at Ir is less sure than the known error says.", "At La, In and Ga, a coarser mesh of k-points may change the gradient by up to a quarter, or by 0.04 × 10²¹ V/m² where it is small."]}, "run_times": {"this_property": ["r²SCAN single point with electric field gradients (7 atoms, 2,592 k-points): 44 s on 4 vCPUs (Intel Xeon).", "r²SCAN single point with electric field gradients on a coarser k-mesh as a check (7 atoms, 1,372 k-points): 42 s on 4 vCPUs (Intel Xeon).", "r²SCAN single point (7 atoms, 640 k-points): 19 s on 4 vCPUs (AMD EPYC).", "Together these used 7.0 vCPU-minutes."]}}